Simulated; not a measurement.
{"step": "Hf(NH2)I4* → Hf(NH)I4* + H*", "face": "HfN(100)", "about": "Part of a network of reactions for the thermal atomic layer deposition of HfN on itself. The slab was cut from the crystal at rev-vdW-DF2's lattice (a = 4.529 Å), and is 6.9 Å thick, with its lowest 50% of atoms held and Hf and N outermost. In rev-vdW-DF2 it had the lowest surface energy of 6 endings with the film's own formula, of 6 low-index faces that aren't polar, each in its smallest cell. In rev-vdW-DF2's tests of this slab with Cl, CO and an adatom, a finer k-mesh than the energies' moved an energy of adsorption by up to 0.02 eV (1.1%), a wider cell (where the site was the same) by 0.01 eV (0.6%), and more held layers by 0.07 eV (3.0%), where the percentages are of those energies' mean size. Its low work function can bring the program's warning of density in the vacuum, but 7.5 Å more vacuum moved the energies of NH₃, NH₂ and Br by at most 0.001 eV (0.1% of their binding). Vibrations are taken on a rigid slab, so by the reduced mass the stretch of a bond to one of its N, other than H's, can be a quarter or more too low.", "method": "Plane-wave PAW DFT in our DFT code. rev-vdW-DF2 made the structures and vibrations, from starts that learned potentials proposed, and r²SCAN+rVV10, optB88-vdW and RPBE are single points on those structures. optB88-vdW is close kin to rev-vdW-DF2, so their agreement shows little, and RPBE has no dispersion, so it binds large fragments too weakly. A star marks what is adsorbed. Each fragment is alone in its cell on a clean face, where a film that grows is crowded and rough. Energies are electronic, with no zero-point energy unless they say so. The slab is Hf40N40, with its lowest 40 atoms held, in a cell of 1.03 nm² by 25 Å, with a dipole correction. Its k-mesh is 2×2 shifted for structures and 3×3 for energies, which are extrapolated from a Gaussian smearing of 0.2 eV. Each energy had a search for lower electronic states. rev-vdW-DF2's also tested for a magnet, and the other methods have spin only where it found one. Wavenumbers are with the slab held still, so by the reduced mass the stretch of a bond to one of its atoms is too low, by up to about half where that atom is much the lighter. Reactants and products are each at their lowest found, and apart, from runs that aren't among those timed here. Atoms count as bonded within 1.22 times the sum of their covalent radii plus 0.1 Å, and hollows of different stacking aren't told apart.", "search": "The learned potential PET-MAD began 18 scans and 40 guesses with the bonds half made, and refined the lowest, which it also tried at 24 other places. Another learned potential climbed from 32 copies of the lowest tops. DFT tried 2 of the lowest paths, and a lower one may exist. Moves between sites and conformers are taken to be faster than the step. One calculator jumped between all these structures, which is the likely cause of any warning on its trajectory's energy.", "known_errors": ["Against 15 barriers of small molecules on Ru, Rh, Ir and NiAl, derived from measurements (three are those of functionals that match molecular beams, one of them RPBE), the mean absolute error was 0.41 eV (46% of the mean size) in rev-vdW-DF2, 0.50 (55%) in r²SCAN+rVV10, 0.35 (39%) in optB88-vdW and 0.16 (18%) in RPBE. On average rev-vdW-DF2 put the 7 from the gas 0.56 eV (77%) too low, the 5 splittings on the surface 0.29 eV (31%) too low and the 3 recombinations 0.28 eV (22%) too high. In rev-vdW-DF2, 29 differences between them of over 0.2 eV (0.87 on average) were 58% off, and 86% had the right sign. So rev-vdW-DF2 missed our pass mark (0.2 eV and 25%, with differences under 50% off and 85% right in sign). RPBE met it. Trends between faces are barely tested. No measured case had a halogen, a precursor or a large ligand, or was on Mo or a silicide.", "In all 26 whole reactions that were checked against tabulated enthalpies (of metal halides, carbonyls and RuO₄), all four methods put the way from the gaseous precursor to the film too far uphill, by a mean 1.6 to 1.9 eV a molecule (47% to 57% of the mean size). Their spread doesn't show this error, and how it's shared among the steps is unknown.", "A random 162 steps were searched again on PET-MAD alone, about three times as hard and from another seed. In rev-vdW-DF2 its top was over 0.1 eV lower (about 14% of a typical barrier) in 24, and that much higher in 11. Only 10 of the lower ones were converged saddles that lead to the products, and those were at most 0.5 eV lower.", "As a test of the program alone, VASP made r²SCAN+rVV10 single points on the same structures for 1099 steps of smaller fragments without spin. Its barriers differed from our DFT code's by a mean 0.004 eV (0.6% of their mean size), and by at most 0.03."], "outcome": "The top is a saddle that was converged on DFT's forces, with a negative curvature along its mode. DFT relaxations from its two sides gave the structures before and after it. Those could stop at 0.05 eV/Å, so either may be a shelf and no true minimum.", "top_above_the_reactants_eV": {"rev-vdW-DF2": 1.28, "r²SCAN+rVV10": 1.33, "optB88-vdW": 1.35, "RPBE": 1.37, "range": "0.09 eV, 7% of their mean size (0.07 eV without RPBE)"}, "reaction_energy_eV": {"rev-vdW-DF2": -0.24, "r²SCAN+rVV10": -0.48, "optB88-vdW": -0.4, "RPBE": -0.4, "range": "0.24 eV, 63% of their mean size (0.24 eV without RPBE)", "signs": "agree"}, "rates": {"about": "By transition-state theory, at kT/h over the highest in free energy of the top and the two sides, with no tunnelling, diffusion or count of equivalent paths. Where two fragments meet, a constant is per site, and is to be multiplied by both coverages. The adsorbate's atoms vibrate harmonically on a rigid slab, with imaginary modes and those under 50 cm⁻¹ raised to that, which understates the entropy of what is loosely bound.", "°C": [200, 300, 400], "forward": {"rev-vdW-DF2_zero_point_change_to_the_top_eV": -0.15, "rev-vdW-DF2_prefactor_over_the_top_at_300_°C_per_s": "4.2e+12", "log10_rate_constant_per_s": {"rev-vdW-DF2": [0.5, 2.7, 4.2], "r²SCAN+rVV10": [0.0, 2.3, 3.8], "optB88-vdW": [-0.2, 2.1, 3.7], "RPBE": [-0.4, 1.9, 3.5], "range": [0.9, 0.8, 0.7], "range_without_RPBE": [0.7, 0.6, 0.5]}}, "backward": {"rev-vdW-DF2_zero_point_change_to_the_top_eV": 0.03, "rev-vdW-DF2_prefactor_over_the_top_at_300_°C_per_s": "3.1e+12", "log10_rate_constant_per_s": {"rev-vdW-DF2": [-4.0, -1.1, 0.9], "r²SCAN+rVV10": [-7.1, -3.7, -1.3], "optB88-vdW": [-6.4, -3.1, -0.8], "RPBE": [-6.7, -3.3, -1.0], "range": [3.1, 2.6, 2.2], "range_without_RPBE": [3.1, 2.6, 2.2]}}}, "in_rev-vdW-DF2": {"apart": {"Hf(NH2)I4*": "Hf to 4 Hf and 1 N; I to 1 Hf (×3); N to 1 Hf", "Hf(NH)I4*": "Hf to 4 Hf and 1 N; I to 1 Hf (×3); N to 1 Hf", "H*": "H to 1 Hf"}, "along_the_path": {"before": {"eV_against_the_top_on_the_structures_mesh": -1.27, "parting_N6–H8_Å": 1.03, "bonded": "Hf to 4 Hf and 1 N; I to 1 Hf (×3); N to 1 Hf"}, "top": {"eV_against_the_top_on_the_structures_mesh": 0.0, "parting_N6–H8_Å": 1.43, "bonded": "Hf to 4 Hf and 1 N; I to 1 Hf (×3); N to 1 Hf; H to 1 Hf and 1 N"}, "after": {"eV_against_the_top_on_the_structures_mesh": -0.3, "parting_N6–H8_Å": 2.22, "bonded": "Hf to 4 Hf and 1 N; I to 1 Hf (×3); N to 1 Hf; H to 1 N"}}, "at_the_top": {"bonds_to_the_slab_Å": {"Hf1–N(s)": [2.3], "Hf1–Hf(s)": [3.27, 3.35, 3.49, 3.5], "I2–Hf(s)": [2.91], "I4–Hf(s)": [2.94], "I5–Hf(s)": [2.94], "N6–Hf(s)": [2.17], "H8–N(s)": [1.28], "H8–Hf(s)": [2.17]}, "own_bonds_Å": {"Hf1–I2": 2.92, "Hf1–I3": 2.82, "Hf1–I4": 2.96, "Hf1–I5": 3.07, "Hf1–N6": 2.05, "N6–H7": 1.02}, "bader_charge_e": -1.02, "bader_charges_e": {"Hf1": 1.96, "I2": -0.57, "I3": -0.57, "I4": -0.57, "I5": -0.61, "N6": -1.44, "H7": 0.37, "H8": 0.41}, "work_function_eV": {"clean": 2.87, "with_it": 4.8}, "d_band_centre_of_the_bonded_atoms_when_clean_eV": 1.44, "largest_move_of_a_slab_atom_Å": 0.19, "wavenumbers_cm-1": "1391i 29 30 35 39 59 69 73 80 94 103 109 115 123 133 159 311 505 574 606 717 1121 1431 3400", "structure_Å": "Hf1 0.00 0.00 2.46; I2 -1.28 -2.60 2.84; I3 -0.44 0.28 5.23; I4 1.77 2.35 2.80; I5 2.63 -1.52 2.87; N6 -1.55 1.27 2.03; H7 -2.15 1.63 2.78; H8 -1.14 2.32 1.16; Hf(s) -0.92 -2.27 -0.03; Hf(s) 1.23 1.84 -0.05; Hf(s) -2.03 0.71 0.00; Hf(s) 2.15 -1.25 -0.01; N(s) 0.10 -0.18 0.17; N(s) -0.90 2.89 0.04"}}, "run_times": ["a search for a fragment's poses with the learned potential PET-MAD (88 atoms): 290 s on 16 vCPUs (Intel Xeon).", "a search for a step's saddles with the learned potential PET-MAD (88 atoms): 494 s on 16 vCPUs (AMD EPYC).", "rev-vdW-DF2 search for a saddle and its ends in our DFT code, with the learned potential PET-MAD choosing the steps (88 atoms): 621 s on 16 vCPUs (AMD EPYC).", "rev-vdW-DF2 relaxation of a slab in our DFT code (80 atoms): 41 s on 16 vCPUs (AMD EPYC).", "rev-vdW-DF2 single point on a slab in our DFT code, with a search for lower electronic states, 3 runs (80 to 88 atoms): 50 to 641 s each on 16 vCPUs (AMD EPYC, Intel Xeon).", "r²SCAN+rVV10 single point on a slab in our DFT code, with a search for lower electronic states, 2 runs (80 to 88 atoms): 185 to 856 s each on 16 vCPUs (AMD EPYC, Intel Xeon).", "optB88-vdW single point on a slab in our DFT code, with a search for lower electronic states, 2 runs (80 to 88 atoms): 68 to 95 s each on 16 vCPUs (AMD EPYC).", "RPBE single point on a slab in our DFT code, with a search for lower electronic states, 2 runs (80 to 88 atoms): 60 to 94 s each on 16 vCPUs (AMD EPYC, Intel Xeon).", "searches for saddles and their ends with a learned potential, and not DFT (88 atoms): 17 s on one shared H100.", "rev-vdW-DF2 force constants of an adsorbate by finite differences in our DFT code, 2 runs (88 atoms): 391 to 757 s each on 16 vCPUs (AMD EPYC, Intel Xeon)."]}